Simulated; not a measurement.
{"formula": "LiCuCO3", "space_group": "P2_1/c", "property": "point defect", "of": {"defect": "interstitial O"}, "method": {"name": "DD-RSH-CAM supercell at one k-point, with the atoms held where r²SCAN left them after a search in PBEsol, and corrected for its size", "program": "VASP 6.6.1, with our DFT code for the band gap and the permittivities, and pydefect 0.10.1 for the correction"}, "notes": ["Charges from 0 to −2 were calculated, in a supercell of 144 atoms whose images lie 9.3 Å apart. There, at one mean-value k-point, away from Γ, VASP relaxed nine defect structures with PBEsol, and then, with r²SCAN, the best at each charge that the defect held. A relaxation stops, often at its first step in the second functional, once it is predicted to gain under 4 meV more in the first or 8 meV in the second, and that gain is counted. One that runs out of steps may have up to 50 meV left. The size correction (after Kumagai and Oba) uses a static permittivity of 6.3 to 9.9 by axis.", "Each charge's spin was chosen at a k-point that splits degenerate levels, and in PBEsol unless another came close there, so a higher one may be the true one. Only its likeliest places were calculated, so a lower one may have been missed. Only the nearest neighbours are listed, so longer bonds may be left out.", "The remaining notes are on the crystal's structure and ground state.", "r²SCAN binds monovalent Cu in oxides too weakly against divalent Cu and the metal, by about 0.1 eV for each Cu atom in our test against measurement. So it makes Cu₂O unstable against CuO and Cu, though the real one is stable.", "r²SCAN puts Cu's and Ag's filled d levels too high, so such a compound's gap is typically 0.8 to 1.5 eV too narrow, and can close."], "caution": "Some of these results are doubtful; see the notes after them.", "values": {"host_band_gap_eV": 5.53, "stable_charges": [0, -1, -2], "further_charges_may_be_stable": true, "transition_levels": [{"charges": "0/-1", "above_valence_band_eV": null, "below_conduction_band_eV": null}, {"charges": "-1/-2", "above_valence_band_eV": 3.84, "below_conduction_band_eV": 1.69}]}, "structure": {"cell": {"a": 4.636, "b": 3.035, "c": 16.637, "beta": 95.21}, "sites": [["Li", "4e", 0.1754, 0.2492, 0.0609], ["Cu", "4e", 0.2976, 0.67, 0.7225], ["C", "4e", 0.2844, 0.17, 0.3831], ["O", "4e", 0.142, -0.0033, 0.3202], ["O", "4e", 0.1524, 0.2425, 0.445], ["O", "4e", 0.4417, 0.7386, 0.6177]], "relaxed_in": "r²SCAN", "starting_structure": "a calculated one from the Alexandria database"}, "ground_state": {"method": "r²SCAN", "program": "our DFT code", "energy_above_hull_meV_per_atom": 35, "magnetic_order": "none"}, "notes_on_the_results": {"notes": ["VASP then ran DD-RSH-CAM on four of the defect's structures and on the perfect cell, with the atoms held. Those are the states that were stable in r²SCAN or might become so, and the hybrid hasn't tested any other charge. The valence-band top is the perfect cell's highest level, moved by r²SCAN's step from its k-point to the true top, and the gap of 5.5 eV is DD-RSH-CAM's by our DFT code. DD-RSH-CAM's share of exact exchange falls from 100% at short range to 29% at long range, which is the inverse of the crystal's electronic permittivity, and is half way between at 0.3 Å. In our tests DD-RSH-CAM gives Cu₂O its measured gap, but makes those of CuCl, CuBr and CuI 0.5 to 0.8 eV too wide.", "A carrier that is widely spread in r²SCAN isn't shown to be localised in the hybrid. In so small a cell its exchange with itself and the size correction then make its level too deep, so that isn't settled. In our tests such acceptors came out 0.15 to 0.35 eV deeper than measured.", "As the Fermi level rises through the gap, the defect's charge goes from 0 to −1, then −2. (0/−1) isn't settled, and came out 0.20 eV above the valence-band top and 5.33 eV below the conduction-band bottom. (−1/−2) lies 3.84 eV above the valence-band top and 1.69 eV below the conduction-band bottom. No positive state was found to be stable in the gap.", "Counting from the valence-band top, the study from r²SCAN's energies, in HSE06's gap of 3.6 eV, has (0/−1) not settled; (−1/−2) at 1.79 eV. That puts (−1/−2) 1.77 eV below HSE06's conduction-band bottom.", "At a charge of −2, it has 1 C at 1.41 Å, 2 Cu at 1.91 to 2.15 Å and 1 Li at 2.14 Å, and one O atom has moved 1.2 Å away from it. At a charge of −1, with one unpaired electron and 77% of the atoms' spin on two Cu, it has 1 C at 1.42 Å and 2 Cu at 1.88 to 2.14 Å, and one O atom has moved 1.3 Å away from it. At a charge of 0, it has 1 C at 1.34 Å, 1 O at 1.49 Å and 1 Li at 2.02 Å, and one O atom has moved 1.1 Å away from it.", "At a charge of 0, DD-RSH-CAM leaves a force of 1.8 eV/Å, net of any in the perfect cell, on an atom, so that state might gain up to some tenths of an eV by relaxing.", "No run was made at a positive charge, since the search stops where PBEsol shows no level of the defect's own for more holes, so such a state isn't ruled out. Not every starting structure settled in the search for a distortion that traps a hole at a charge of −2, so a lower state at a charge of −1 may have been missed.", "The remaining notes are on the crystal's structure and ground state.", "Learned potentials relaxed some other structures of this formula and put them higher, and DFT didn't calculate them, so one may still be lower."], "on_the_method": {"known_error": "This sort of defect wasn't checked systematically, but donors' levels deeper than 0.1 eV were 0.4 eV from measured ones on average, and anion vacancies' 0.2 eV."}}, "run_times": {"this_property": ["Our DFT code, r²SCAN DFPT permittivity and Born charges with their ground state (24 atoms, 70 k-points, further k-points of its own for the field's response): 38 s on 16 vCPUs (Intel Xeon).", "Our DFT code, RPA@r²SCAN dielectric matrix at one q-point with its ground state (24 atoms, 4 k-points, 973 empty bands, 150 eV screening cutoff): 28 s on 16 vCPUs (Intel Xeon).", "Our DFT code, DD-RSH-CAM single point (24 atoms, 50 k-points): 2.5 min on 16 vCPUs (Intel Xeon).", "Our DFT code, DD-RSH-CAM's screened stand-in single point with band energies (24 atoms, 50 k-points, bands at 1 k-point): 3.1 min on 16 vCPUs (Intel Xeon).", "Our DFT code, r²SCAN single point (24 atoms, 40 k-points): 17 s on 4 vCPUs (Intel Xeon).", "Our DFT code, HSE06 single point with band energies (24 atoms, 50 k-points, bands at 1 k-point): 60 s on 16 vCPUs (AMD EPYC).", "Our DFT code, r²SCAN single point with band energies (24 atoms, 100 k-points, bands at 4 k-points): 6 s on 16 vCPUs (AMD EPYC).", "Our DFT code, r²SCAN DFPT Γ-point phonons, permittivity and Born charges with their ground state (24 atoms, 70 k-points, further k-points of its own for the field's response): 49 s on 16 vCPUs (AMD EPYC).", "pydefect, finite-size charge corrections, 15 runs: 2 to 7 s each on 4 vCPUs, summing to 61 s.", "Its runs, timed or not, include those on the perfect crystal, and the semilocal search for the defect's structures."]}}